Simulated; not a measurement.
{"formula": "Y4C2O", "space_group": "Imma", "property": "relaxed structure and formation energy", "method": {"name": "r²SCAN", "program": "dft", "known_error": "On alloys and other crystals with few anions or none in our tests, it missed measured formation enthalpies by 0.05 eV per atom and volumes by 1.5% on average. Its competing phases and elements may have used any of our builds. Put on one zero, their energies agreed within 0.13 meV per atom in nine of ten, but about one magnetic run in fifty ended in another state."}, "notes": ["A learned potential took the relaxation's first steps, and DFT finished it. No distortion of lower symmetry was looked for, except any that an order of spins or orbitals brings, so the crystal may be unstable against one.", "In our tests the cohesive energies of 22 transition metals missed by 0.4 eV per atom on average, and a compound carries its elements' errors in proportion.", "The states at the Fermi level are averaged over about 0.1 eV.", "A label such as Y1 counts that element's sites, in the structure's order.", "The formation energy is relative to hcp Y (ferromagnetic in r²SCAN, unlike the real metal; the moments lower that metal by about 40 meV per Y atom), graphite and O₂ molecules."], "values": {"formation_energy_eV_per_atom": -1.258, "cohesive_energy_eV_per_atom": 6.19, "band_gap_eV": 0.0, "states_at_fermi_level_per_eV_per_atom": 0.24, "unenhanced_sommerfeld_coefficient_mJ_per_K2_per_mol_of_atoms": 0.57, "density_g_per_cm3": 5.13, "volume_Å3_per_atom": 18.31, "magnetic_order": "ferrimagnetic", "kind_of_order_is_decided_in_this_method": false, "net_moment_μB_per_formula_unit": 0.18, "dimensions_of_bonding": 3, "is_polar": false, "nearest_neighbours_Å": {"Y–C": 2.44, "Y–O": 2.51}, "neighbours": {"Y1": "3 C (2 at 2.44 and 1 at 2.50 Å), 1 O at 2.51 Å and 11 Y at 3.35 to 3.69 Å", "Y2": "3 C (1 at 2.45 and 2 at 2.50 Å), 2 O at 2.57 Å and 12 Y at 3.43 to 3.69 Å", "C1": "6 Y at 2.50 Å", "C2": "6 Y (4 at 2.44 and 2 at 2.45 Å)", "O": "6 Y (2 at 2.51 and 4 at 2.57 Å)"}, "energy_above_hull_meV_per_atom": null}, "structure": {"cell": {"a": 7.108, "b": 7.21, "c": 10.003}, "sites": [["Y", "8h", 0, 0.0176, 0.2497], ["Y", "8i", 0.2429, 0.25, 0.0053], ["C", "4a", 0, 0, 0], ["C", "4c", 0.25, 0.25, 0.25], ["O", "4b", 0, 0, 0.5]], "relaxed_in": "r²SCAN", "before_relaxation": {"source": "a calculated one from the Alexandria database", "space_group": "Imma", "cell": {"a": 7.128, "b": 7.22, "c": 10.044}, "sites": [["Y", "8h", 0, 0.0169, 0.2492], ["Y", "8i", 0.243, 0.25, 0.0056], ["C", "4a", 0, 0, 0], ["C", "4c", 0.25, 0.25, 0.25], ["O", "4b", 0, 0, 0.5]]}}, "notes_on_the_results": {"notes": ["The energy above the hull has no value, since the competing phases weren't searched for spins that no one atom holds, which could lower them too. Nor were the elements, so the formation energy may be too low. The crystal's state without spin lies at least 40 meV per atom above the hull, by our list of measured and predicted phases in the same method, and perhaps much more.", "Through its 3 C and 1 O, Y1 shares edges with 5 Y, and corners with 10 Y (Y–C/O–Y 93 to 180°). Through its 3 C and 2 O, Y2 shares edges with 8 Y, and corners with 9 Y (Y–C/O–Y 93 to 180°).", "The magnetic order is undecided, since the lowest states are too close to rank with confidence. The spin density's absolute value adds up to 0.44 μB per formula unit, and the moments within atomic spheres, without their signs, to 0.03. Before it's relaxed, this state lies 1.6 meV per atom below the one without spin, and 1.5 on a finer k-mesh. DFT often gives a metal weak moments that the real one lacks, so this one's may not be real.", "The lowest antiferromagnetic state lies 0.4 meV per atom above this one, with the full k-points and before either is relaxed.", "It has no gap, as the valence and conduction bands overlap, by at least 0.62 eV."]}, "run_times": {"relaxation_and_ground_state": ["The learned potential PET-MAD, first guess at the structure, which DFT may not use (14 atoms): 13 s on 4 vCPUs (Intel Xeon).", "r²SCAN single point, 4 runs (14 atoms): from 11 s (5×5×5 k-mesh, light settings) to 23 s (5×5×5 k-mesh, spin-polarised, light settings) on 4 vCPUs (AMD EPYC), summing to 68 s.", "r²SCAN single point (14 atoms, 7×7×7 k-mesh): 6 s on 16 vCPUs (AMD EPYC).", "r²SCAN relaxation (14 atoms, 144 k-points, 6 steps): 10 s on 16 vCPUs (AMD EPYC).", "r²SCAN single point, 20 runs: from 7 s (14 atoms, 4×4×4 k-mesh, light settings) to 3.8 min (14 atoms, 10×10×10 k-mesh, spin-polarised) on 4 vCPUs (Intel Xeon), summing to 22 min.", "r²SCAN relaxation (14 atoms, 384 k-points, spin-polarised, 4 steps): 36 s on 16 vCPUs (Intel Xeon).", "r²SCAN single point with band energies, 3 runs (14 atoms, 384 k-points, spin-polarised): from 69 s (bands at 35 k-points) to 3.0 min (bands at 152 k-points) on 4 vCPUs (Intel Xeon), summing to 5.4 min.", "Together these used 2.1 vCPU-hours."]}}